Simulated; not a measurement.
{"formula": "Zn3GaRhO6", "space_group": "R3m", "property": "large polarons", "method": {"name": "r²SCAN, by Fröhlich's model and Feynman's solution of it, from the band masses, the Born charges and the vibrations at Γ", "program": "dft", "known_error": "In our tests on six simple semiconductors and halides, the electrons' coupling lay within 20% of the value that follows from measurements in five (listed by Devreese, arXiv:cond-mat/0004497) and was half of it in CuCl (whose measured phonon we took from memory), and holes, edges of d or f bands and compounds of Pb, Bi or Po weren't tested."}, "notes": ["Masses are in electron masses, at the polar phonons' energy from each band edge, and α is the Fröhlich coupling. The model leaves out short-range forces, which can trap a carrier whatever its α.", "Here k is in the reciprocal vectors of the cell that is given.", "The remaining notes are on the crystal's structure and ground state.", "The gap of an oxide of Zn, Cd, In or tetravalent Sn in r²SCAN is often half the real one."], "caution": "Some of these results are doubtful; see the notes after them.", "structure": {"cell": {"a": 3.224, "c": 41.029}, "sites": [["Zn", "3a", 0, 0, 0], ["Zn", "3a", 0, 0, 0.1286], ["Zn", "3a", 0, 0, 0.5258], ["Ga", "3a", 0, 0, 0.3976], ["Rh", "3a", 0, 0, 0.2629], ["O", "3a", 0, 0, 0.0644], ["O", "3a", 0, 0, 0.1766], ["O", "3a", 0, 0, 0.3493], ["O", "3a", 0, 0, 0.4461], ["O", "3a", 0, 0, 0.5735], ["O", "3a", 0, 0, 0.9524]], "relaxed_in": "r²SCAN", "starting_structure": "a calculated one, made by putting other elements into a structure from the Materials Project or the Crystallography Open Database and relaxing it with the learned potential PET-OMat"}, "values": {"electron_frohlich_coupling": 0.895, "electron_polaron_binding_meV": 55, "electron_polaron_mass_m_e": 0.4, "hole_frohlich_coupling": null, "hole_polaron_binding_meV": null, "hole_polaron_mass_m_e": null, "mean_longitudinal_polar_phonon_meV": 61}, "ground_state": {"method": "r²SCAN", "program": "dft", "energy_above_hull_meV_per_atom": 32, "magnetic_order": "none"}, "notes_on_the_results": {"notes": ["ε∞ is 5.05 and ε₀ is 10.0, and 1/ε∞ − 1/ε₀, as a mean over directions, is 0.0987. The longitudinal polar modes that screen most lie between 48 and 83 meV.", "Electrons, at Γ: the conductivity mass is 0.34, and α uses ⟨√m⟩² = 0.34. Summed over the polar modes, α is 0.89, and with a mean phonon of 61 meV the length √(ħ/2mω) is 13.6 Å. The polaron is bound by 55.2 meV, and its mass is 0.40.", "Holes, at the zone-boundary point k = (0, 0, 1.5): the conductivity mass is 2.9, and α uses ⟨√m⟩² = 9.1. Summed over the polar modes, α is 4.65, and with a mean phonon of 61 meV the length √(ħ/2mω) is 2.6 Å. The polaron is bound by 304 meV, and its mass is 6.8. With the band's anisotropy, the coupling is taken to add to the polaron's mass as α = 3.74 would in a round band. By direction and band, the masses run from about 6.0 to 25 or more, so one mass stands for them only roughly. The polaron's binding and mass are unsure, and α is rough, since the length is too short for a model that treats the crystal as a continuum. None of these numbers for the holes counts as a value, since their band is so far from a parabola that the fitted conductivity mass may be far too light.", "With so narrow a calculated gap, ε∞ and a light band's mass can be far off, and the polarons' values with them."]}, "run_times": {"this_property": ["r²SCAN DFPT Γ-point phonons, permittivity and Born charges with their ground state (11 atoms, 200 k-points, further k-points of its own for the field's response): 44 s on 16 vCPUs (AMD EPYC).", "r²SCAN single point with band energies, 2 runs (11 atoms, 200 k-points, bands at 56 k-points): 16 s each on 4 vCPUs (Intel Xeon).", "Together these used 14 vCPU-minutes."]}}